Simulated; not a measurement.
{"formula": "AlPSe2S2", "space_group": "P222", "property": "Seebeck coefficient against doping and temperature", "of": {"carriers": "holes"}, "method": {"name": "Boltzmann equation at a constant relaxation time, on r²SCAN's bands with spin–orbit coupling and without rVV10", "program": "The DFT code and BoltzTraP2 26.3.1", "known_error": "In our only tests with gaps over 1 eV in r²SCAN, on three oxides and TiCoSb, whose gaps reach 2.2 eV, it fell short of all 14 measured coefficients, typically by a third. Our checks add no k-points between the lines that a note describes, so a value can occasionally be off by several times what they show, above all where many bands cross near an edge, as in a supercell."}, "notes": ["Each mass is that of one parabolic band with as many holes and the same conductivity or Seebeck coefficient.", "While one sign of carrier conducts, the coefficient depends on how the relaxation time changes with energy, and not on its length. The second set of values has scattering in proportion to the density of states, which in doped crystals missed measurements by more, nearly always falling short, and sometimes had the wrong sign.", "The highest power factor is sought among the dopings of 10¹⁷ to 10²¹ per cm³ that give the coefficient the carriers' own sign, and leave the Fermi level within 0.5 eV of the gap.", "Doping only moves the Fermi level in the static crystal's bands, which is crude at 10²¹ per cm³. Phonon drag and polarons are left out, and whether the crystal can be so doped or so heated isn't calculated.", "The remaining notes are on the crystal's structure and ground state.", "The gap in r²SCAN+rVV10 is typically 20 to 30% too narrow, by our tests."], "caution": "Some of these results are doubtful; see the notes after them.", "values": {"net_doping_per_cm3": [1e+18, 1e+19, 1e+20, 1e+21], "seebeck_coefficient_microvolt_per_K": {"300 K": [562, 365, 181, 44], "600 K": [648, 450, 255, 80], "900 K": [689, 491, 294, 104]}, "seebeck_coefficient_with_scattering_by_density_of_states_microvolt_per_K": {"300 K": [502, 306, 131, 27], "600 K": [603, 406, 216, 60], "900 K": [655, 457, 262, 86]}, "seebeck_coefficient_by_axis_microvolt_per_K": {"a": {"300 K": [571, 374, 190, 51], "600 K": [660, 462, 268, 93], "900 K": [702, 504, 307, 116]}, "b": {"300 K": [568, 371, 185, 31], "600 K": [643, 445, 248, 54], "900 K": [673, 475, 276, 75]}, "c": {"300 K": [502, 304, 106, -94], "600 K": [555, 357, 156, -40], "900 K": [594, 395, 196, 32]}}, "conductivity_over_relaxation_time_1e18_per_ohm_m_s": {"300 K": [0.016, 0.16, 1.5, 12], "600 K": [0.014, 0.14, 1.3, 11], "900 K": [0.012, 0.12, 1.2, 10]}, "conductivity_over_relaxation_time_by_axis_1e18_per_ohm_m_s": {"a": {"300 K": [0.028, 0.28, 2.7, 24], "600 K": [0.026, 0.26, 2.5, 23], "900 K": [0.024, 0.24, 2.4, 22]}, "b": {"300 K": [0.016, 0.16, 1.5, 11], "600 K": [0.013, 0.13, 1.3, 9.6], "900 K": [0.011, 0.11, 1.1, 8.0]}, "c": {"300 K": [0.0058, 0.057, 0.43, 0.28], "600 K": [0.0027, 0.026, 0.21, 0.36], "900 K": [0.0015, 0.015, 0.13, 0.39]}}, "undoped_seebeck_coefficient_microvolt_per_K": {"900 K": 24}, "undoped_seebeck_coefficient_with_scattering_by_density_of_states_microvolt_per_K": {"900 K": 113}, "undoped_seebeck_coefficient_by_axis_microvolt_per_K": {"a": {"900 K": 246}, "b": {"900 K": -210}, "c": {"900 K": -520}}, "undoped_conductivity_over_relaxation_time_1e18_per_ohm_m_s": {"900 K": 5.7e-05}, "undoped_conductivity_over_relaxation_time_by_axis_1e18_per_ohm_m_s": {"a": {"900 K": 9.5e-05}, "b": {"900 K": 6.3e-05}, "c": {"900 K": 1.2e-05}}, "undoped_carriers_of_each_sign_per_cm3": {"900 K": 2400000000000000.0}, "fermi_level_below_the_valence_band_top_eV": {"300 K": [-0.1, -0.04, 0.03, 0.19], "600 K": [-0.27, -0.15, -0.02, 0.18], "900 K": [-0.45, -0.27, -0.09, 0.16]}, "conductivity_mass_in_electron_masses": {"300 K": [1.7, 1.7, 1.8, 2.4], "600 K": [2.0, 2.0, 2.1, 2.6], "900 K": [2.3, 2.3, 2.4, 2.8]}, "seebeck_mass_in_electron_masses": {"300 K": [1.7, 1.7, 1.7, 1.5], "600 K": [1.7, 1.7, 1.6, 1.4], "900 K": [1.5, 1.5, 1.5, 1.3]}, "highest_power_factor_over_relaxation_time_1e10_W_per_m_K2_s": {"300 K": 5.2, "600 K": 11, "900 K": 14}, "doping_at_that_power_factor_per_cm3": {"300 K": 2e+20, "600 K": 3e+20, "900 K": 4e+20}, "seebeck_coefficient_at_that_power_factor_microvolt_per_K": {"300 K": 148, "600 K": 166, "900 K": 178}, "gap_of_these_bands_eV": 1.85}, "structure": {"cell": {"a": 5.672, "b": 5.939, "c": 9.637}, "sites": [["Al", "1a", 0, 0, 0], ["Al", "1f", 0.5, 0, 0.5], ["P", "1b", 0.5, 0, 0], ["P", "1h", 0.5, 0.5, 0.5], ["Se", "4u", 0.275, 0.2716, 0.3749], ["S", "4u", 0.2748, 0.1989, 0.8847]], "relaxed_in": "r²SCAN+rVV10", "starting_structure": "a calculated one, made by putting other elements into a structure from the Materials Project or the Crystallography Open Database and relaxing it with the learned potential PET-OMat"}, "ground_state": {"method": "r²SCAN+rVV10", "program": "dft", "energy_above_hull_meV_per_atom": 35, "magnetic_order": "none"}, "notes_on_the_results": {"notes": ["The bands have a gap of 1.85 eV, against a gap of 1.84 eV without spin–orbit coupling.", "Within 0.3 eV of their top, the valence bands have maxima at the zone-boundary point k = (0.5, 0, 0) (one valley). Here k is in the reciprocal axes of the conventional cell. Valleys with a barrier of under 15 meV between them count as one. Where two bands cross, the interpolation can make the crossing look like a valley.", "The sums count the calculated bands' states within 1.2 eV of the band edges, with BoltzTraP2's limit on the Fermi function's argument (fd._FD_XMAX) set to 60. For the second set, our script finds the mean squared velocity at each energy in bins of 0.005 meV, on up to eight randomly shifted k-meshes.", "BoltzTraP2 interpolated the bands from 314 k-points that symmetry leaves distinct, and misses further points near the edges by about 1 meV. The crystal's lattice planes lie up to 9.6 Å apart, so each k-point near a band edge was put on a line of 12 across the zone, at right angles to those planes. As a check, the sums were repeated with lines of half as many, and with a Fourier series that is smoother from one line to the next, each time with other random shifts. That changes the given tables of Seebeck coefficients and conductivities by 1% or less, with a coefficient's size taken as at least 86 μV/K and at most 500.", "The undoped values hang on the gap, and the coefficient above all on the assumption that electrons and holes have the same relaxation time. At 900 K they hold only for a perfect crystal, since a real one's defects can outnumber so few carriers. At 300 and 600 K so few carriers cross the gap that they aren't given.", "The values without an axis are for grains of all orientations side by side. It can conduct under 5% as well along c as it does at best, so the coefficient there is of little use.", "The remaining notes are on the crystal's structure and ground state.", "The crystal's relaxation moved far from the starting structure."]}, "run_times": {"this_property": ["r²SCAN single point, 2 runs (12 atoms): 11 s (120 k-points) and 12 s (36 k-points) on 4 vCPUs (AMD EPYC).", "r²SCAN single point with band energies, 2 runs (12 atoms, 36 k-points): 17 s (bands at 26 k-points) and 22 s (bands at 67 k-points) on 4 vCPUs.", "r²SCAN+SOC single point with band energies, 2 runs (12 atoms, 36 k-points): 17 s (bands at 30 k-points) and 79 s (bands at 134 k-points) on 16 vCPUs (AMD EPYC).", "r²SCAN+SOC single point with band energies (12 atoms, 36 k-points, bands at 4 k-points): 3 s on one H100 GPU.", "r²SCAN+SOC single point with band energies (12 atoms, 36 k-points, bands at 192 k-points): 91 s on 16 vCPUs (Intel Xeon).", "BoltzTraP2, band interpolation and Boltzmann transport, 3 runs (12 atoms, 16 bands): from 12 s to 12 s (both of those: 314 irreducible k-points) on 4 vCPUs (Intel Xeon), summing to 36 s.", "BoltzTraP2, band interpolation and search for valleys (12 atoms, 16 bands, 128 irreducible k-points): 2 s on 4 vCPUs (AMD EPYC).", "Together these used 57 vCPU-minutes and 3 s of an H100."]}}